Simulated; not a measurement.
{"reaction": "GaH → Ga + H", "what": "Loss of H from gallium monohydride as a radical, in the gas", "about": "Each species is calculated as one uncharged molecule in vacuum, in its lowest form found, whatever its form in a real solid, liquid or vapour. Molecules are chosen to fill series, and some have never been made.", "series": ["Loss of H from MH as a radical, in the gas", "Loss of X from GaX as a radical, in the gas", "Loss of H from GaHₙ as a radical, in the gas"], "method": {"program": "The DFT code, in Gaussian basis sets, with all electrons and scalar relativity (X2C).", "structures": "Shapes, conformers and spins were searched with the learned potential OrbMol-v2. The lowest few of each spin were then relaxed in PBE0-D3(BJ), which also gave the harmonic vibrations. That used x2c-TZVPPall on C and H, and the energies' basis on other atoms.", "energies": "Single points on those structures, each with a search for lower electronic states, in x2c-TZVPPall (quadruple zeta from K on) with added diffuse functions, and with no counterpoise correction. Open shells are unrestricted, and so is a singlet where that lowers it. Each species has the spin that is lowest in ωB97M-V, which is the main method. ωB97M(2) is a double hybrid.", "CCSD(T)": "On restricted Hartree–Fock orbitals, in x2c-TZVPPall, plus MP2's change on going to x2c-QZVPPall with added diffuse functions. Hf to Hg instead have cc-pwCVTZ-PP and cc-pwCVQZ-PP, with core potentials. The valence is correlated, with any shells just under it, and the rest is frozen. It isn't extrapolated to a complete basis.", "thermal_terms": "An ideal gas at 1 bar, of rigid rotors with PBE0-D3(BJ)'s unscaled harmonic vibrations. The entropy of modes under about 100 cm⁻¹ is damped by Grimme's formula. Only one conformer counts, so entropies and free energies of floppy molecules are rough. All the methods share these terms, and the spin–orbit shift.", "charges_and_bond_orders": "Intrinsic charges and spin populations come from the DFT code's own form of intrinsic atomic orbitals, and bond orders are Wiberg–Mayer indices in similar orbitals.", "spin_orbit_coupling": "Only degenerate radicals' first-order lowering is counted, from their PBE0 orbitals, or for a free atom from the DFT code's built-in PBE atom."}, "check_against_measurements": "This reaction counts as unchecked, as the check had too few cases like it. On 36 measured main-group bond enthalpies (nearly all to H, halogens or alkyls, and none of them to Ga or In), ωB97M-V is off by a mean of 10 kJ/mol (3.1%), and passes the marks that were set beforehand.", "check_of_the_search": "Of 139 random reactions that were searched again, with 2.5 times the effort and other random starts, 0 of 263 species and 2 of 32 saddles came out over 4 kJ/mol lower. The largest fall in a barrier was 41 kJ/mol (13%). The reaction enthalpies moved by a mean of 0.1 kJ/mol (0.04%). That leaves out 1 whose repeat hadn't ended.", "products_less_reactants": {"enthalpy_at_298_K_kJ_per_mol": {"ωB97M-V": 274.3, "PBE0-D3(BJ)": 262.9, "r²SCAN-D4": 268.2, "ωB97M(2)": 273.6, "CCSD(T)": 274.3}, "agreement": "The 5 values agree on its sign. They span 11 kJ/mol, or 4% of ωB97M-V's.", "its_parts_kJ_per_mol": {"ωB97M-V electronic energy": 286.8, "spin–orbit shift": -7.1, "PBE0-D3(BJ) zero-point energy": -9.4, "heating to 298 K": 4.0}, "PBE0-D3(BJ)_entropy_at_298_K_J_per_mol_K": 84, "ωB97M-V_Gibbs_energy_at_1_bar_kJ_per_mol": {"298 K": 249, "500 K": 231, "700 K": 212}, "D3(BJ)_dispersion's_part_of_PBE0's_value_kJ_per_mol": 1.0}, "the_broken_bond_in_PBE0-D3(BJ)": {"ligand": "H", "distances_Å": {"Ga–H": 1.674}, "bond_order": 0.96, "relaxed_force_constant_N_per_m": 145, "ligand's_intrinsic_charge_e": -0.2, "ligand's_Bader_charge_e": -0.51, "electronic_energy_to_part_the_unrelaxed_fragments_kJ_per_mol": 275, "their_relaxation_afterwards_kJ_per_mol": {"the rest": 0, "the ligand": 0}}, "ceilings_on_the_rate": {"method": "A rough ceiling, as no path was searched: the equilibrium constant, times the rate at which the two products would rejoin if every collision of hard spheres 5 Å across did so, and at most kT/h. A barrier to rejoining, a change of spin or the need to line up makes the real rate lower, perhaps by powers of ten. It's the forward rate alone, in the high-pressure limit, so a small molecule at a reactor's pressure can be far slower, and a surface far faster. The rates aren't checked against measurements, and an error of 10 kJ/mol changes one 8-fold at 300 °C. The methods share their entropies, whose error can be tenfold too, and isn't in the spread.", "200 °C": {"log10_of_the_rate_per_s": {"ωB97M-V": -15.2, "PBE0-D3(BJ)": -14.0, "r²SCAN-D4": -14.6, "ωB97M(2)": -15.2, "CCSD(T)": -15.2}, "spread_across_methods_in_powers_of_ten": 1.3, "in_ωB97M-V": {"set_by": "the products' parting", "ΔH_kJ_per_mol": 277, "log10_of_the_prefactor_of_exp(−ΔH/RT)_per_s": 15.4}}, "300 °C": {"log10_of_the_rate_per_s": {"ωB97M-V": -9.9, "PBE0-D3(BJ)": -8.9, "r²SCAN-D4": -9.4, "ωB97M(2)": -9.9, "CCSD(T)": -9.9}, "spread_across_methods_in_powers_of_ten": 1.0, "in_ωB97M-V": {"set_by": "the products' parting", "ΔH_kJ_per_mol": 279, "log10_of_the_prefactor_of_exp(−ΔH/RT)_per_s": 15.5}}, "400 °C": {"log10_of_the_rate_per_s": {"ωB97M-V": -6.2, "PBE0-D3(BJ)": -5.3, "r²SCAN-D4": -5.7, "ωB97M(2)": -6.1, "CCSD(T)": -6.2}, "spread_across_methods_in_powers_of_ten": 0.9, "in_ωB97M-V": {"set_by": "the products' parting", "ΔH_kJ_per_mol": 280, "log10_of_the_prefactor_of_exp(−ΔH/RT)_per_s": 15.6}}}, "species": [{"species": "GaH", "name": "gallium monohydride", "formula": "HGa", "spin": "singlet", "spins_tried": ["singlet", "triplet"], "starts_relaxed": {"by the learned potential": 14, "by DFT, until clearly higher": 2}, "in_PBE0-D3(BJ)": {"bonds_to_the_centre": [{"ligand": "H", "count": 1, "distances_Å": {"Ga–H": 1.674}, "bond_order": 0.96, "relaxed_force_constant_N_per_m": 145, "ligand's_intrinsic_charge_e": -0.2}], "centre's_charge_e": {"intrinsic": 0.2, "Bader": 0.51}, "dipole_moment_D": 0.47, "highest_filled_level_eV": -5.97, "orbital_gap_eV": 4.27, "zero_point_energy_kJ_per_mol": 9.4, "entropy_at_298_K_J_per_mol_K": 200, "strongest_harmonic_infrared_bands_[cm⁻¹,km/mol]": [[1572, 852]], "atoms_Å": "Ga 0.000 0.000 0.000; H -1.279 0.527 0.943"}}, {"species": "Ga", "name": "gallium atom", "formula": "Ga", "spin": "doublet", "⟨S²⟩_in_ωB97M-V": 0.753, "spins_tried": ["doublet", "quartet"], "in_PBE0-D3(BJ)": {"centre's_intrinsic_spin_population": 1.0, "dipole_moment_D": 0.0, "highest_filled_level_eV": -3.76, "orbital_gap_eV": 1.87, "zero_point_energy_kJ_per_mol": 0.0, "entropy_at_298_K_J_per_mol_K": 169, "atoms_Å": "Ga 0.000 0.000 0.000"}}, {"species": "H", "name": "hydrogen atom", "formula": "H", "smiles": "[H]", "spin": "doublet", "⟨S²⟩_in_ωB97M-V": 0.75}], "run_times": ["search over shapes, conformers and spins, with the learned potential OrbMol-v2 (2 atoms): 13 s on 4 vCPUs (AMD EPYC).", "PBE0-D3(BJ) relaxations and vibrations, in the DFT code, 3 runs (1 to 2 atoms): 4 to 22 s each on 4 vCPUs (AMD EPYC, Intel Xeon).", "single points in four functionals, with PBE0's charges and bond orders, in the DFT code, 3 runs (1 to 2 atoms): 7 to 22 s each on 4 vCPUs (AMD EPYC, Intel Xeon).", "CCSD(T) in a triple-zeta basis, and MP2 in a quadruple-zeta one, in the DFT code, 3 runs (1 to 2 atoms): 2 to 7 s each on 4 vCPUs (AMD EPYC).", "PBE0-D3(BJ) single points of the two unrelaxed fragments, in the DFT code (1 atoms): 7 s on 4 vCPUs (AMD EPYC)."]}